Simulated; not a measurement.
{"formula": "AcIBr2", "space_group": "Cmcm", "property": "spin–orbit splittings at the band edges", "method": {"name": "r²SCAN with spin–orbit coupling", "program": "dft", "known_error": "In our tests on 11 semiconductors with no atom heavier than tellurium, r²SCAN's split-off energies were typically 5% under the measured ones (in Carrier and Wei, arXiv:cond-mat/0403409), while its gaps are usually too narrow, and its spin splittings have had only one test against measurement (Sakano et al., arXiv:1205.3005)."}, "notes": ["The bands, and so the gap, were made self-consistent with spin–orbit coupling, with no atom moved.", "The crystal has an inversion, which with time reversal keeps every level twofold, so no band's spins are split.", "Coordinates of k are in the reciprocal axes of the conventional cell.", "The remaining notes are on the crystal's structure and ground state.", "The gap of a halide in r²SCAN+rVV10 is typically 25 to 35% too narrow, by our tests.", "With spin–orbit coupling a gap in r²SCAN+rVV10 is usually too narrow, so it needn't be nearer the real one than the gap without."], "caution": "Some of these results are doubtful; see the notes after them.", "structure": {"cell": {"a": 4.768, "b": 12.095, "c": 9.397}, "sites": [["Ac", "4c", 0, 0.2619, 0.25], ["I", "4c", 0, 0.5589, 0.25], ["Br", "8f", 0, 0.148, 0.5595]], "relaxed_in": "r²SCAN+rVV10", "starting_structure": "a calculated one from the Alexandria database"}, "values": {"r²SCAN_gap_without_the_coupling_eV": 3.33, "r²SCAN_gap_with_the_coupling_eV": 3.11, "valence_top_at": "Γ", "conduction_bottom_at": "zone-boundary point k = (0, 1, 0)", "valence_spin_splitting_meV": 0, "valence_spin_splitting_coefficient_α_eV_Å": 0, "conduction_spin_splitting_meV": 0, "conduction_spin_splitting_coefficient_α_eV_Å": 0}, "ground_state": {"method": "r²SCAN+rVV10", "program": "dft", "energy_above_hull_meV_per_atom": 5, "magnetic_order": "none"}, "notes_on_the_results": {"notes": ["Without the coupling, the valence edge at Γ has three levels within 348 meV. With it, the second pair of levels there lies 191 meV lower than the first, and the third 896 meV lower. The closest fit to one threefold level has a split-off energy of 763 meV. That doesn't count as a value, since levels so far apart may be unrelated, and fit by chance.", "Without the coupling, the conduction edge isn't a threefold level that lies clear of the other bands, so it gets no split-off energy.", "The remaining notes are on the crystal's structure and ground state.", "The crystal's relaxation moved far from the starting structure.", "The crystal's strongest bonds, judged by their lengths, formed layers before its relaxation, and now form a three-dimensional network."]}, "run_times": {"this_property": ["r²SCAN single point, 2 runs (8 atoms): 20 s (48 k-points) and 38 s (144 k-points) on 4 vCPUs (Intel Xeon).", "r²SCAN single point with band energies, 3 runs (8 atoms, 48 k-points): from 20 s (bands at 8 k-points) to 46 s (bands at 62 k-points) on 4 vCPUs (Intel Xeon), summing to 92 s.", "r²SCAN+SOC single point with band energies (8 atoms, 48 k-points, with a search for the band edges over many further k-points): 2.2 min on 16 vCPUs (Intel Xeon).", "Together these used 46 vCPU-minutes."]}}